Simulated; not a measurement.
{"formula": "Zn2TiON2", "space_group": "Cmc2_1", "property": "barrier to an ion's migration", "of": {"ion": "Zn", "charge": 2, "mechanism": "interstitial", "path": "the easiest that leads in all three directions"}, "method": {"name": "r²SCAN in a supercell, on paths from nudged elastic bands in the learned potential PET-MAD", "program": "The DFT code, with UPET 0.3.1 and ASE 3.30 for the paths", "known_error": "For insulators' own interstitials we have compared only four barriers with measurements, and plain r²SCAN was 0.2 to 0.4 eV too low for F in three fluorites, and 0.06 for Ag in AgBr."}, "notes": ["The barrier is the least energy, above the lowest form of one isolated interstitial, at which the hops that were found join into one network in three directions. The energy to make the interstitial, its binding to other defects, and zero-point motion are left out.", "The supercell has 72 atoms and repeats every 9.7 Å, with the crystal's lattice held. The interstitial is made by adding Zn²⁺, against a uniform background charge, so no polaron goes with it.", "The potential's own figures, the hops' lengths and the size corrections come from structures that the learned potential PET-MAD relaxed and DFT didn't. The potential was trained on r²SCAN, and has no notion of charge.", "Each energy has its own size correction, for the strain between the defect and its periodic copies, which the potential finds in a cell of 288 atoms.", "DFT starts each form from the potential's structure, and can relax it into another, so two forms with one energy in DFT may have become the same.", "The limiting hop is that of DFT's path, and needn't be the one that sets the potential's own barrier.", "The search follows a limited number of forms and hops, and can miss a lower path.", "Fixed settings of the search for hops, unless a run says otherwise: BFGS relaxes the defect's forms to 0.015 eV/Å or for 150 steps, whichever comes first. Each hop is first relaxed halfway along, in up to 5 of the roomiest ways past the atoms in between. Only hops that may bear on a barrier, and a few more, get a band, by one of those ways. Another way gets one only if its middle lies below that band's top, so a lower way can be missed. A band starts with 5 to 9 images between its ends, and has springs of 1 eV/Å² and the improved tangent. FIRE moves it to 0.3 eV/Å or for 25 steps, and then, with its top image climbing and looser limits for the others, to 0.04 eV/Å or for 80 steps. A band that passes a resting place is split there. A top image that hasn't settled is then moved on its own, by BFGS. A hop is given up if its ends relax to other places, if over 0.12 eV/Å is left on its top image, or if an atom jumps over 2.2 Å between images. In a larger cell BFGS relaxes each form and saddle to 0.01 eV/Å or for 110 steps, with a saddle kept from moving along its unstable mode, or along its band if none is found. It counts as lost there if its fastest atom's distance to one of its 4 nearest neighbours changes by over 0.3 Å. Any band still running 120 minutes into the search is stopped, and so is any relaxation at 180 minutes.", "Fixed settings of the denser bands in PET-MAD: up to 12 hops that still have no saddle, and may decide the easiest path or the barrier that was asked for, get such bands from two starts, and keep the lower. Those have 7 to 35 images between their ends, whatever number the run has set, and springs of 5 eV/Å². FIRE moves them whole for up to 250 steps, and only then do their top images climb, by BFGS. They are given up 220 minutes into the search, and in this potential the search's other two limits on time are 180 minutes longer than usual.", "Fixed settings of DFT's correction of a hop: it takes up to 10 quasi-Newton steps, which start from the potential's force constants and move no atom over 0.2 Å. They end once the next is predicted to change the energy by under 0.02 eV, or 0.06 after the last that is allowed, and that change is added. A saddle whose first forces reach 0.15 eV/Å (rms) is also tested by a step off it, if any step is left.", "The remaining notes are on the crystal's structure and ground state.", "The gap in r²SCAN is typically 20 to 30% too narrow, by our tests."], "structure": {"cell": {"a": 9.656, "b": 5.635, "c": 5.343}, "sites": [["Zn", "8b", 0.1786, 0.1464, 0], ["Ti", "4a", 0, 0.3331, 0.4812], ["O", "4a", 0, 0.3497, 0.8424], ["N", "8b", 0.1566, 0.1797, 0.3675]], "relaxed_in": "r²SCAN", "starting_structure": "a calculated one, made by putting other elements into a structure from the Materials Project or the Crystallography Open Database and relaxing it with the learned potential PET-OMat"}, "values": {"barrier_in_all_three_directions_eV": 0.21, "hops_calculated_in_DFT": [{"between": "form B and form C", "atoms_move_by_Å": [1.14, 0.93], "saddle_above_the_lowest_form_eV": 0.18}, {"between": "form A and form A", "atoms_move_by_Å": [2.05, 1.32, 1.17], "saddle_above_the_lowest_form_eV": 0.18}, {"between": "form A and form A", "atoms_move_by_Å": [1.56, 1.32, 1.17], "saddle_above_the_lowest_form_eV": 0.19}, {"between": "form A and form C", "atoms_move_by_Å": [1.5, 1.31, 1.17], "saddle_above_the_lowest_form_eV": 0.21}], "energy_above_the_lowest_form_eV": {"form A": 0.0, "form B": 0.16, "form C": 0.17}, "neighbours_of_the_ion_that_moves_farthest": {"at_the_limiting_saddle": "2 N at 1.89 to 2.02 Å and 1 O at 2.11 Å", "nearest_other_atom_there": "Zn at 2.41 Å", "nearest_N_there_had_they_not_moved": "1.67 to 2.15 Å", "nearest_N_when_it_is_on_its_lattice_site": "3 at 1.99 Å"}, "size_correction_in_the_barrier_eV": -0.02, "by_the_learned_potential_alone": {"barrier_in_all_three_directions_eV": 0.28, "energies_along_the_limiting_hop_without_size_correction_eV": [0.0, 0.08, 0.18, 0.23, 0.25, 0.25, 0.23], "limiting_hop_bows_by_Å": 0.0}}, "ground_state": {"method": "r²SCAN", "program": "dft", "energy_above_hull_meV_per_atom": 18, "magnetic_order": "none"}, "notes_on_the_results": {"notes": ["As the potential relaxes it, without DFT, the interstitial can rest in several forms. Form A is a pair of Zn atoms 2.33 Å apart, in place of one on a site of Zn. Form B, which is 0.11 eV higher, is at (0.00, 0.03, 0.75), with 1 O at 1.92 Å and 2 N at 1.99 Å. Form C, which is 0.18 eV higher, is a pair of Zn atoms 2.42 Å apart, in place of one on a site of Zn.", "On the potential's interstitial and saddle, r²SCAN found forces of 0.14 eV/Å (rms). Relaxing them in r²SCAN moved atoms by up to 0.06 Å. That took 1 step for the interstitial and 1 step for the saddle.", "Of 40 candidate hops, the potential has a finished band for 19. The search dropped 13 of the 40 beforehand, for lying over about 5 eV halfway or for sliding to another resting place. With no correction for the cell's size, it has the limiting hop's top at 0.25 eV. The lowest hops that this calculation left to the potential are one from form A to form C, of 1.97 Å, with its top at 0.28 eV; one from form A to form B, in which 2 atoms move together, by 1.74 and 1.32 Å, at 0.29 eV; one from form A to form A, in which 4 atoms move together, by 2.41, 2.21, 1.32 and 1.17 Å, at 0.31 eV. Those with no finished band include one from form A to form C, in which 4 atoms move, by 2.25, 2.21, 1.50 and 1.17 Å, whose roughly relaxed middle lies at 0.32 eV.", "The easiest path, which crosses the crystal along ⟨012⟩, or along a like direction in a separate row, takes 0.18 eV, by a calculation that rests partly on structures which only the potential relaxed.", "In the supercell the potential has 0.26 eV for the saddle that limits its own easiest path, and on the same structures, with no atom moved, a second potential, PET-OMat, has 0.25 eV."]}, "run_times": {"this_property": ["The learned potential PET-MAD, relaxations and nudged elastic bands for an interstitial's hops, then single points of the smaller cell in PET-OMat (73 atoms, at least 19 paths, minima and saddles relaxed again with 289 atoms): 30 min on 16 vCPUs (Intel Xeon).", "The learned potential PET-MAD, finite-difference Hessian to precondition DFT's steps, 7 runs (73 atoms): 50 to 73 s each on 4 vCPUs, summing to 6.5 min.", "r²SCAN single point, 14 runs (73 atoms, 1 k-point, charged cell): 10 to 34 s each on 4 vCPUs, summing to 5.4 min.", "Together these used 8.8 vCPU-hours."]}}